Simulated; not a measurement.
{"series": "The resistance of the Σ3 (11 11 -7)/(-1 -1 17)[1-10] asymmetric tilt boundary in cubic conductors", "what_changes": "the conductor, and with it any crystal structure and the boundary's lowest form, such as which element lies on its plane", "about": "These values are gathered from the members' own records, and the series may have further members that aren't given here. A pair of members is compared in the methods that have both. The methods disagree on it if two put it in opposite orders, each by more than any stated margin, and it's otherwise too close to tell if one is within that margin. Signs are counted likewise. A percentage is null where the mean size is within the margin. Agreement between methods doesn't show that they're right.", "quantities": [{"quantity": "the specific resistance at 300 K, in fΩ m²", "methods_and_checks": ["Landauer transmission from plane-wave DFT, in r²SCAN, PBEsol and LAK (the meta-GGA of Lebeda, Aschebrock and Kümmel), across one flat, ordered boundary that r²SCAN relaxed from potentials' proposals. The resistance leaves out the perfect crystals' ballistic one. This method missed its lab check. As a share of what measured polycrystals show for each boundary crossed, which is itself uncertain by up to twofold, the median resistance of clean coincidence boundaries was about 90% in Al, 20% in Cu and 20% in Ni. Against less certain measurements it was about 50% in Au and 80% in Mo. Aluminium's coherent twin resisted 9 times as much as in its one measurement, in each of two programs. Earlier studies by this method missed too, as real boundaries in bulk metals resisted more than the calculated ones."], "members": [{"member": "Cu (fcc)", "r²SCAN": 0.12, "PBEsol": 0.12, "LAK": 0.122}, {"member": "Al (fcc)", "r²SCAN": 0.238, "PBEsol": 0.219, "LAK": 0.242}], "agreement": {"margin": 0.005, "all methods": {"on_each_member's_sign": {"agree": 2, "disagree": 0}, "on_each_pair's_order": {"agree": 1, "disagree": 0}}, "PBEsol against r²SCAN": {"on_each_member's_sign": {"agree": 2, "disagree": 0}, "on_each_pair's_order": {"agree": 1, "disagree": 0}, "mean_difference": -0.0095, "mean_absolute_difference_as_percent_of_the_mean_size": 5.3, "mean_absolute_difference_in_changes_between_members_as_percent_of_their_mean_size": 16.1}, "LAK against r²SCAN": {"on_each_member's_sign": {"agree": 2, "disagree": 0}, "on_each_pair's_order": {"agree": 1, "disagree": 0}, "mean_difference": 0.003, "mean_absolute_difference_as_percent_of_the_mean_size": 1.7, "mean_absolute_difference_in_changes_between_members_as_percent_of_their_mean_size": 1.7}}}]}